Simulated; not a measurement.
{"formula": "MnCr2GeSe6", "space_group": "R3", "property": "piezoelectric response", "method": {"name": "r²SCAN+U (U = 1 eV on Cr and 1.7 eV on Mn), from the Berry phases and stresses of strained cells, the Born charges and the vibrations at Γ, at 0 K, with those charges from Berry phases, and with the electronic permittivity in HSE06, in its magnetic order", "program": "dft", "known_error": "In our tests of r²SCAN on three crystals like wurtzite, d₃₃ was 2 to 20% from the measured one, and a soft crystal's coefficients, or those whose electrons' and atoms' parts largely cancel, can be much further off; none of those tests was on a magnet or was in r²SCAN+U."}, "notes": ["Perturbation theory here doesn't take r²SCAN with spin, so the electronic permittivity, on which k² and g rest in part, is HSE06's. In our tests HSE06's electronic permittivity was 5% below the measured one in MnO, and 7 to 25% below PBEsol+U's in four oxides.", "The coefficients are the independent ones of one domain, in Voigt's notation, with x along a and y in the plane of a and b. e is for a held strain, and d for a free crystal. Both change sign in the inverted crystal.", "The remaining notes are on the crystal's structure and ground state.", "r²SCAN can choose the wrong magnetic order, or give one to a crystal that really has none."], "caution": "Some of these results are doubtful; see the notes after them.", "structure": {"cell": {"a": 6.452, "c": 17.436}, "sites": [["Mn", "3a", 0, 0, 0], ["Cr", "3a", 0, 0, 0.1937], ["Cr", "3a", 0, 0, 0.6927], ["Ge", "3a", 0, 0, 0.5009], ["Se", "9b", 0.032, 0.6782, 0.2659], ["Se", "9b", 0.0277, 0.3552, 0.7666]], "relaxed_in": "r²SCAN", "starting_structure": "a calculated one from the Alexandria database"}, "values": {"largest_longitudinal_e_C_per_m2": 0.3, "largest_longitudinal_d_pC_per_N": 3.7, "largest_shear_d_pC_per_N": 7.5, "size_of_hydrostatic_d_pC_per_N": 0.7, "largest_longitudinal_g_mV_m_per_N": 20.3, "largest_thickness_coupling_k2_percent": 0.4, "largest_shear_thickness_coupling_k2_percent": 1.1, "largest_clamped_film_e31f_C_per_m2": 0.38, "largest_harvesting_figure_GPa": 0.8, "e_C_per_m2": {"e11": -0.2, "e14": -0.08, "e15": -0.2, "e22": -0.13, "e31": 0.06, "e33": 0.04}, "d_pC_per_N": {"d11": -2.7, "d14": -2.4, "d15": -4.1, "d22": -1.4, "d31": 0.3, "d33": 0.1}, "elastic_constants_GPa": {"C11": 123, "C12": 49.1, "C13": 49.1, "C33": 113, "C44": 42.5, "C14": -5.0, "C15": 2.4}}, "ground_state": {"method": "r²SCAN", "program": "dft", "energy_above_hull_meV_per_atom": 125, "magnetic_order": "antiferromagnetic", "kind_of_order_is_decided_in_this_method": false}, "notes_on_the_results": {"notes": ["In r²SCAN the gap is under 0.3 eV, so the crystal was relaxed again in r²SCAN+U, with a U of 1 eV on Cr and 1.7 eV on Mn. These results are for that crystal, and the structure that is given is the one from which it began. The new cell is 1.6% larger, and its gap on the k-mesh is 0.56 eV.", "The longitudinal e is largest in size along (x, y, z) = (−0.31, 0.89, 0.32), at −0.30 C/m². Of that, +0.05 comes from the electrons with the atoms held, and −0.35 from the atoms' shifts, to which the vibration at 94 cm⁻¹ (73% Se and 16% Mn, by kinetic energy) gives −0.18.", "A plate's most nearly longitudinal thickness vibration has a coupling k² of up to 0.4%, with the plate's normal along (x, y, z) = (−0.32, 0.91, 0.26). Along it, the static permittivity with the cell held is 20.2, and the stiffness against stretching is 129 GPa. A shear thickness vibration's k² is up to 1.1%, with the normal along (x, y, z) = (0.26, 0.96, 0.11). Its motion is along (x, y, z) = (−0.55, 0.01, 0.84), with an e of 0.30 C/m² in size and a stiffness at zero field of 44.6 GPa. The static permittivity along that normal is 20.0.", "In a film that its substrate holds in the plane, the transverse coefficient e₃₁,f, which is the charge on its faces for a stretch in the plane, is up to 0.38 C/m² in size, with the film's normal along (x, y, z) = (−0.37, 0.85, 0.38). With that normal, e₃₁,f is +0.38 C/m² for a stretch along (x, y, z) = (0.88, 0.20, 0.42), against +0.16 for one across that. Of the +0.38, +0.07 comes from the electrons with the atoms held, and +0.31 from the atoms' shifts, to which the vibration at 94 cm⁻¹ (73% Se and 16% Mn, by kinetic energy) gives +0.27. The harvesting figure e₃₁,f²/ε is up to 0.80 GPa, with the normal along (x, y, z) = (−0.37, 0.86, 0.36), where the film's relative permittivity is 20.5.", "In size, the largest longitudinal d is 3.7 pC/N, along (x, y, z) = (−0.34, 0.89, 0.30). The largest voltage coefficient g of a plate with electrodes on its faces, which is d over the free crystal's permittivity, both along its normal, is 20.3 mV m/N, along (x, y, z) = (−0.34, 0.90, 0.28). The largest shear coefficient of any cut is 7.5 pC/N in size, with the field along (x, y, z) = (0.18, 0.98, 0.11), and the shear in a plane that contains the field. The hydrostatic coefficient, which is the polarisation that an equal pressure on all sides gives, is 0.7 pC/N in size. For a field along the polar axis, in whichever sense gives the larger result, the least of the three principal strain coefficients is 0.1 pC/N. That is no further from zero than its error of 0.8 pC/N, so its sign isn't settled.", "For comparison, the crystal was relaxed again and calculated wholly in PBEsol, with a U of 2.8 eV on Cr and 3.9 eV on Mn. Against the new cell's, its volume there is 1.6% smaller. Its gap on the k-mesh is then 0.35 eV. That gives a largest longitudinal e of 0.30 C/m² and d of 4.3 pC/N. That relaxation, and any run in PBEsol with phonons or Berry phases, count in this record's times, but not in its values.", "The remaining notes are on the crystal's structure and ground state.", "Against the structure on which the magnetic orders were first compared, the lowest one's relaxation shifts atoms by up to 0.07 Å.", "Calculated moments can open a gap as narrow as this crystal's in one that is really a metal, as r²SCAN's do in TaSe₂, though a real gap may also be wider."]}, "run_times": {"this_property": ["r²SCAN+U single point, 6 runs (20 atoms, 32 k-points, spin-polarised): 49 s to 1.7 min each on 4 vCPUs (Intel Xeon), summing to 8.2 min.", "r²SCAN+U single point, 2 runs (20 atoms, spin-polarised): 21 s (108 k-points) and 29 s (128 k-points) on 16 vCPUs (Intel Xeon).", "r²SCAN+U search for the lowest filling of the orbitals (20 atoms, 16 k-points, spin-polarised, light settings): 3.1 min on 4 vCPUs (Intel Xeon).", "r²SCAN+U relaxation (20 atoms, 49 k-points, spin-polarised, 6 steps): 33 s on 16 vCPUs (Intel Xeon).", "r²SCAN+U single point with band energies, 3 runs (20 atoms, 108 k-points, spin-polarised): from 62 s (bands at 37 k-points) to 76 s (bands at 70 k-points) on 16 vCPUs (Intel Xeon), summing to 3.5 min.", "r²SCAN+U finite-difference Γ-point phonons with their ground state (20 atoms, 108 k-points, spin-polarised): 23 min on 16 vCPUs (Intel Xeon).", "r²SCAN+U single point with Berry-phase polarisation, 26 runs (20 atoms, spin-polarised): from 85 s to 14 min (both of those: 6×6×6 k-mesh) on 16 vCPUs, summing to 2.4 h.", "HSE06 single point (20 atoms, 25 k-points, spin-polarised): 86 s on 16 vCPUs (Intel Xeon).", "HSE06 DFPT permittivity and Born charges with their ground state (20 atoms, 25 k-points, further k-points of its own for the field's response, spin-polarised): 38 min on 32 vCPUs (Intel Xeon).", "PBEsol+U single point, 12 runs (20 atoms, spin-polarised): from 17 s (16 k-points, light settings) to 78 s (25 k-points) on 4 vCPUs (Intel Xeon), summing to 9.0 min.", "PBEsol+U single point, 2 runs (20 atoms, spin-polarised): 16 s (128 k-points) and 25 s (108 k-points) on 16 vCPUs.", "PBEsol+U search for the lowest filling of the orbitals, 2 runs (20 atoms, 16 k-points, spin-polarised, light settings): 34 s to 2.8 min each on 4 vCPUs (Intel Xeon).", "PBEsol+U relaxation (20 atoms, 49 k-points, spin-polarised, 6 steps): 35 s on 16 vCPUs (Intel Xeon).", "PBEsol+U single point with band energies, 3 runs (20 atoms, 108 k-points, spin-polarised): from 47 s (bands at 37 k-points) to 2.0 min (bands at 70 k-points) on 16 vCPUs (Intel Xeon), summing to 3.6 min.", "PBEsol+U DFPT Γ-point phonons, permittivity and Born charges with their ground state (20 atoms, 108 k-points, further k-points of its own for the field's response, spin-polarised): 9.3 min on 16 vCPUs (Intel Xeon).", "PBEsol+U single point with Berry-phase polarisation, 5 runs (20 atoms, 7×7×7 k-mesh, spin-polarised): 1.9 to 5.8 min each on 16 vCPUs (Intel Xeon), summing to 23 min.", "Together these used 78 vCPU-hours."]}}